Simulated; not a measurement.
{"formula": "Y2SiO5", "space_group": "C2/c", "property": "effective masses", "method": {"name": "r²SCAN without spin–orbit coupling or phonons, as the bare bands' conductivity masses, averaged over each edge's carriers at 300 K", "program": "The DFT code and BoltzTraP2 26.3.1"}, "notes": ["A carrier's mass is the harmonic mean over directions.", "The distance to the next band is the least at one k-point, among the states within 0.1 eV of the edge.", "Values are capped at 50 mₑ. A heavier mass is only rough, and the interpolation's noise can make it far too light.", "The remaining notes are on the crystal's structure and ground state.", "The gap in r²SCAN is typically 20 to 30% too narrow, by our tests."], "caution": "Some of these results are doubtful; see the notes after them.", "values": {"electron_mass_mₑ": 0.64, "electron_masses_by_direction_mₑ": {"at 24° from c": 0.58, "along b": 0.67, "at 24° from the normal to the bc plane": 0.68}, "electron_density_of_states_mass_mₑ": 0.62, "effective_density_of_conduction_states_at_300_K_per_cm3": 1.2e+19, "conduction_bottom_at": "Γ", "distance_to_the_next_conduction_band_eV": 0.33, "hole_mass_mₑ": 4.0, "hole_masses_by_direction_mₑ": {"along c": 1.5, "along b": 19, "normal to the bc plane": "over 50"}, "hole_density_of_states_mass_mₑ": 7.3, "effective_density_of_valence_states_at_300_K_per_cm3": 4.9e+20, "valence_top_at": "Γ", "distance_to_the_next_valence_band_eV": 0.06}, "structure": {"cell": {"a": 14.434, "b": 6.736, "c": 10.424, "beta": 122.21}, "sites": [["Y", "8f", 0.0366, 0.2446, 0.4652], ["Y", "8f", 0.1415, 0.1237, 0.8351], ["Si", "8f", 0.1814, 0.4094, 0.3076], ["O", "8f", 0.0179, 0.0955, 0.8976], ["O", "8f", 0.0896, 0.4984, 0.1419], ["O", "8f", 0.1191, 0.2131, 0.3203], ["O", "8f", 0.2037, 0.1465, 0.6752], ["O", "8f", 0.2005, 0.4322, 0.9375]], "relaxed_in": "r²SCAN", "starting_structure": "a measured one from the Crystallography Open Database"}, "ground_state": {"method": "r²SCAN", "program": "dft", "energy_above_hull_meV_per_atom": 0, "magnetic_order": "none"}, "notes_on_the_results": {"notes": ["Holes, whose edge lies at Γ: 1.47 mₑ along c, 18.6 along b and 58 normal to the bc plane, with a harmonic mean of 3.99. Their density-of-states mass, with all bands and valleys, is 7.30 mₑ. At the edge's own wavevector, the next band lies 0.15 eV lower. Among the states within 0.1 eV of the edge, that vertical distance falls to about 0.06 eV."], "on_the_method": {"known_error": "We have no test on bands as narrow as its holes', whose masses depend strongly on the functional, and whose real carriers often hop as small polarons, while in our tests the electrons' masses of 12 semiconductors were 8% off HSE06's."}}, "run_times": {"this_property": ["r²SCAN single point with band energies, 5 runs (32 atoms, 30 k-points): from 13 s (bands at 37 k-points) to 77 s (bands at 320 k-points) on 16 vCPUs (AMD EPYC), summing to 4.5 min.", "BoltzTraP2, band interpolation and Boltzmann transport (32 atoms, 11 bands, 526 irreducible k-points): 6 s on 4 vCPUs (Intel Xeon).", "Together these used 72 vCPU-minutes."]}}